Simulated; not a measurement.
{"formula": "NiSeCl", "space_group": "Pmmn", "property": "magnetic ground state among collinear orders", "method": {"name": "r²SCAN+rVV10", "program": "dft", "known_error": "On oxides and halides that come out as metals without a U in our tests, it told rightly whether a magnet has a net moment or is an antiferromagnet in 25 of 44, and gave moments to 32 of 38 that have no magnetic order. Its competing phases and elements may have used any of our builds. Put on one zero, their energies agreed within 0.13 meV per atom in nine of ten, but about one magnetic run in fifty ended in another state."}, "notes": ["The moments are spins alone, and a site's is that within a sphere whose radius is about 0.4 of its atom's shortest bond.", "Plain r²SCAN's moments in the antiferromagnetic metals that we tested were about right where the measured ones are large, but 1 to 2 μB too high where those are about 2 μB or less. Plain r²SCAN also gives moments, small or large, to many metals that have no magnetic order.", "Without a U, r²SCAN+rVV10 can turn an insulating oxide or halide with moments into a metal."], "caution": "Some of these results are doubtful; see the notes after them.", "values": {"magnetic_order": "antiferromagnetic", "kind_of_order_is_decided_in_this_method": true, "net_moment_μB_per_formula_unit": 0.0, "site_moments_μB": {"Ni": [0.52, -0.52]}, "list_of_orders": [{"order": "the ground state's order (spins opposed in all of the Ni–Ni pairs at 3.30 Å, half at 3.56 Å, all at 5.09 Å and none at 6.86 Å)", "energy_meV_per_magnetic_atom": -13.9}, {"order": "spins opposed in all of the Ni–Ni pairs at 3.30 Å, half at 3.56 Å, all at 5.09 Å and half at 6.86 Å", "energy_meV_per_magnetic_atom": -11.9}, {"order": "spins opposed in none of the Ni–Ni pairs at 3.30 Å, half at 3.56 Å, all at 5.09 Å and none at 6.86 Å (0.4 μB on Ni)", "energy_meV_per_magnetic_atom": -10.5}, {"order": "spins opposed in none of the Ni–Ni pairs at 3.30 Å, half at 3.56 Å, all at 5.09 Å and all at 6.86 Å (0.4 μB on Ni)", "energy_meV_per_magnetic_atom": -8.9}, {"order": "no moments", "energy_meV_per_magnetic_atom": 0}]}, "structure": {"origin_choice": 2, "cell": {"a": 3.309, "b": 5.08, "c": 6.843}, "sites": [["Ni", "2a", 0.25, 0.25, 0.1359], ["Se", "2b", 0.25, 0.75, 0.104], ["Cl", "2b", 0.25, 0.75, 0.6385]], "relaxed_in": "r²SCAN+rVV10", "starting_structure": "a calculated one, made by putting other elements into a structure from the Materials Project or the Crystallography Open Database and relaxing it with the learned potential PET-OMat"}, "ground_state": {"method": "r²SCAN+rVV10", "program": "dft", "energy_above_hull_meV_per_atom": 117}, "notes_on_the_results": {"notes": ["By their coarse meshes of k-points, the list's energies can be several meV off.", "Spins are opposed in all of the Ni–Ni pairs at 3.31 Å and in half at 3.56 Å. The spins form alternating (110) layers, 2.8 Å apart. The pairs that Se bridges at over 140° are Ni–Se–Ni at 5.08 Å (170°), all opposed.", "This is the lowest state found from 18 collinear starts. The list's distances and energies, per Ni, are from rougher runs with fewer k-points, on the structure relaxed from parallel spins. With the two compared states relaxed and with the full k-points, this state lies 18.9 meV per Ni below the state without moments. The list leaves out further states, from −8.8 up."]}}